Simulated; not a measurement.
{"film": "Cu", "face": "Cu(111)", "precursor": "Cu(hfac)(vtms)", "co_reactants": ["NH3"], "abbreviations": {"vtms": "vinyltrimethylsilane, SiC5H12", "Hhfac": "hexafluoroacetylacetone (enol), C5H2O2F6", "hfac": "hexafluoroacetylacetonate, C5HO2F6"}, "about": "A calculated cycle of thermal atomic layer deposition (ALD), in growth on one face of the film itself, so it says nothing of nucleation on another material. Its values are calculated, and use a measurement only where they say so. The precursor and the process may never have been tried, and volatility wasn't calculated. * marks an adsorbed species, (g) a gas and (s) a solid. Formulas show which atoms are joined, and no multiple bonds.", "caveat": "In rev-vdW-DF2's tests of this slab with Cl, CO and an adatom, a finer k-mesh than the energies' moved an energy of adsorption by up to 0.02 eV (1.4%), a wider cell (where the site was the same) by 0.03 eV (2.2%), and more held layers by 0.04 eV (3.0%), where the percentages are of those energies' mean size.", "series": ["Thermal ALD on Cu(111) with NH3, in which the metal's precursor changes", "Thermal ALD on Cu(111) from Cu(hfac)(vtms), in which the co-reactant changes", "Thermal ALD from Cu(hfac)(vtms) and NH3, in which the film or its face changes"], "method": {"slab": "The slab was cut from the crystal at rev-vdW-DF2's lattice (a = 3.608 Å), and is 6.2 Å thick, with its lowest 50% of atoms held.", "dft": "Plane-wave PAW DFT in our DFT code. Each adsorbed fragment and each step was calculated alone on a slab about 11 to 14 Å wide. Learned potentials proposed poses and paths, and rev-vdW-DF2 gave the structures and the adsorbates' harmonic vibrations. r²SCAN+rVV10, optB88-vdW and RPBE are single points on those. optB88-vdW is close kin to rev-vdW-DF2, so their agreement shows little. RPBE has no dispersion, and can leave a molecule unbound on those structures, which acts as a false barrier to its landing, so its kinetics means little for bulky precursors.", "network": "The steps were listed by rule: the loss of each ligand, the scissions of small fragments, chosen transfers of H and of ligands, and the ways to volatile products. A step outside that list may be faster. A metal complex or silane that any of our cycles doses is taken only in the pose in which it lands, even where a step makes it on the face. Some have a form that is lower by 0.2 to about 2 eV, so such a step can be far too slow. A larger ligand breaks down only by the one or two routes that a rough search with the learned potential PET-MAD found easiest, and takes H in one order. That choice matters: for one Ru precursor, adding other cycles' carbon fragments cut the growth 7 to 600 times, and the precursor's own deposition thousands of times.", "rates": "Harmonic transition-state theory, on the adsorbates' own modes less a saddle's lowest, with those under 50 cm⁻¹ raised to that, and ideal gases with their full entropy. There's no tunnelling, and equivalent paths count once. Diffusion and a molecule's landing in its adsorbed state are assumed to have no barrier. An atom joins or leaves a solid, with no barrier, as a bare adatom. On a flat face a lone one usually lies well above the solid, so the last ligand may leave more easily at a real step or island. A metal atom can also do so with one of the face's O, as at a kink, and in a further run with one halogen. Either can give etching, which may or may not be real. Where DFT's layers of a compound film's own elements, or of Al or Zn, gather into islands, atoms also pass straight between those and the solids, which can speed etching as well as growth, though a step's values are a lone adatom's. Other atoms first have to leave theirs.", "simulation": "Our own mean-field rate equations, with 15 sites a nm² and nothing fitted to measurements, ran from the clean face for up to 100 cycles. Residues can go on building up for thousands, so even a growth that isn't marked as still changing may later fall, or stop. By-products never return, one with a metal, Si or B but no C or H leaves no faster than its vapour pressure in that functional allows (where it isn't also a reactant, and the calculated solids and 100 Pa of O2 can make it up; RPBE's is often many powers of ten above the others', and can give false etching), and the face keeps its structure. In a cycle, residues stay on top and block the face, and a solid that their chemical potentials favour is only noted. The precursor was also run by itself, on the steps that all its cycles on this face share, and once more with its metal's carbides, nitrides, oxides and phosphides free to grow and one atomic layer of the film within reach. Any carbon of its own can also become graphite, with no barrier, in a third such run, and in no other. In those three its own O, and its N except on a nitride, are crowded as its other fragments are. No other solid has a surface of its own, so the model can miss the growth of an oxide that ends a real window. The cycles ended sooner only where they repeated exactly, or were very slow to integrate. Any others are marked as still changing if their deposit varied by over 5% plus 0.005 atoms a nm² in the last 30, unless they swing. A swing's mean can depend on the time steps. Bare foreign adatoms that are under 1e-20 a site name no solid, unless the face also holds islands of them, or bare carbon chains.", "crowding": "A fragment's binding weakens as in DFT's layers of it, or of one with the same two or more atoms other than H, and steeply beyond the densest, which a small cell can make too sharp for a large ligand. Any other, and NH3, is raised by the layer's spreading pressure times its van der Waals footprint, and if it's volatile by at most its binding. Any attraction in DFT's layers is left out, unless single atoms gather into islands. A gas with a calculated vapour pressure counts as volatile above 1e-4 Pa, a sharp switch that can itself start or stop the growth. Only this cycle's own layers lend their curves, so another cycle on this face may crowd the same fragment differently. A molecule that may lie on top of the layer takes almost no room, so one that evaporates slowly can pile up past a layer. A metal complex's saddle is raised as its reactants are, and any other by the mean of its two sides. There are no hydrogen bonds between unlike species, so NH3 and H2O are hindered too much. In 5678 of our rev-vdW-DF2 calculations of a fragment or a saddle in a layer of another, made after this rule was chosen, the mean rise was 0.52 eV, and 0.80 eV by this rule, whose mean error was 0.50 eV (77% of the rises' mean size). 40% of those layers were of O, CO, Cl or F, and 75% on pure metals. A full layer can jam, since a step's products need their whole size in it, which can give a false lack of growth. Growth can be very sensitive to those sizes: making one residue 7% smaller cut one cycle's a hundredfold, and giving fragments that differ only in H their own sizes, in place of one, moved some onsets by over 200 K, in several functionals alike. The model also assumes that H crowds only H, that bare metal atoms crowd only each other, that a co-reactant's own O, N, halogen, Si, B, Al or Zn species crowd only each other (but for O beside a halide or oxide precursor), and that all the rest crowd each other. In DFT's layers those groups do crowd each other. The assumption stands in for a real layer's defects and for reactions on top of it, so the groups' amounts can add up to more than a real face holds. One further run has a single group. Where a layer was calculated in two cells, and its lone fragment binds more strongly in the wider one than in the narrower, that gain is left out, as is any smaller repulsion."}, "checks_against_measurements": ["This model missed our pass mark against published processes (70% of each outcome right, and temperatures within 50 K, better than guessing their median and 75% in order). So did an earlier version, whose cases guided its changes. It ran at its own doses, on flat faces, and is fitted to no case, but wasn't built blind to any. Growth counted, self-limited or not, at any temperature that the paper tried, unless one foreign solid stayed favoured. The figures are rev-vdW-DF2's. Its new cases are too few for a pass. Of 6 processes that grew the metal, it grew it in 3, but all of those are just old cases with one more dose. In 6 that grew an oxide or a nitride, it grew no metal, but nothing else either. For 7 precursors, its temperatures of decomposition were a mean 219 K from the published ones (42% of the absolute temperature; +162 K with its sign), or 120 K (23%; +40 K) if their carbon can become graphite, against 85 K for guessing their median. Many of the published ones are only upper bounds, and one is disputed. On the old cases, which are no test of the changes, it grew the metal in 19 of the 24 that did (RPBE in 4, and rev-vdW-DF2 in 2 if every adsorbate crowds every other), and wrongly in 3 of the 11 that didn't. It was off by 78 K (16%; +58 K) in 18 lowest reported temperatures of growth, against 47 K for guessing, and by 267 K (50%; +255 K) in 8 of decomposition, or 126 K (24%; +37 K) with graphite, against 86 K. Temperatures outside 50 to 650 °C count as those ends, and without graphite 9 of the 15 precursors didn't decompose below 650 °C. Most of the processes that grew the metal burn the ligands of Ru, Rh or Ir, and none confirms the model's growth from a chloride, or of a silicide or an aluminide.", "The model also missed our pass mark on published processes for Co, Cu, Ni, Pt, W and four nitrides, with no silicide or aluminide among them. They were listed beforehand, but the model was then changed after runs on closely related cycles, and a few weren't calculated. In rev-vdW-DF2 it grew the metal in 13 of 15 that did (7 if every adsorbate crowds every other, and 4 in RPBE), though two of those were only a Cu precursor's own decomposition. The count stayed at 13 until more of nitrogen's steps were added, which made it 14, but that came after these results had been seen, so the gain is no test. It grew the metal in just 2 of 12 more that had been set aside as poorer tests. It grew a conducting nitride in 2 of 10 that did, and only from 450 °C. Of 28 that gave an oxide, another nitride or nothing, it wrongly grew the conductor in 11 (4 with that crowding), and nothing in 14. With O₂ or O₃ as the only co-reactant, all 12 processes of Co, Cu, Ni and W really gave oxides, but it gave the metal in 7. It was off by a mean 122 K (23% of the absolute temperature; +89 K with its sign) in 11 lowest reported temperatures of growth, most of all on the nitrides, against 79 K for guessing their median. In 11 temperatures of decomposition, many only bounds and none on Cu or Ni, it was off by 264 K (51%; +264 K), or 135 K (26%; +84 K) with graphite, against 66 K. Those figures count as 650 °C the 2 that didn't grow below that, and the 7 that didn't decompose (1 with graphite).", "Against the tabulated enthalpies of 26 whole reactions of 12 precursors (halides, carbonyls and RuO₄), for each molecule of precursor, the mean absolute error was 1.57 eV (47% of the mean size) in rev-vdW-DF2, 1.59 (47%) in r²SCAN+rVV10, 1.94 (57%) in optB88-vdW and 1.76 (52%) in RPBE. Every one was too far uphill in every method, so the methods' spread doesn't show this error. VASP repeated three of them in all but RPBE, and was a further 0.05 to 0.36 eV uphill (2% to 13% of the error). In rev-vdW-DF2, 93 differences between them of over 0.3 eV (5.1 on average) were 15% off, and 95% had the right sign. So rev-vdW-DF2 missed our pass mark (0.5 eV and 15%). For 3 that burn two precursors' ligands, the mean absolute error was 5.53 eV (8.9% of the mean size) in rev-vdW-DF2, 4.46 (7.1%) in r²SCAN+rVV10, 5.67 (9.1%) in optB88-vdW and 4.88 (7.8%) in RPBE. So rev-vdW-DF2 missed our pass mark (the same).", "Against 15 barriers of small molecules on Ru, Rh, Ir and NiAl, derived from measurements (three are those of functionals that match molecular beams, one of them RPBE), the mean absolute error was 0.41 eV (46% of the mean size) in rev-vdW-DF2, 0.50 (55%) in r²SCAN+rVV10, 0.35 (39%) in optB88-vdW and 0.16 (18%) in RPBE. On average rev-vdW-DF2 put the 7 from the gas 0.56 eV (77%) too low, the 5 splittings on the surface 0.29 eV (31%) too low and the 3 recombinations 0.28 eV (22%) too high. In rev-vdW-DF2, 29 differences between them of over 0.2 eV (0.87 on average) were 58% off, and 86% had the right sign. So rev-vdW-DF2 missed our pass mark (0.2 eV and 25%, with differences under 50% off and 85% right in sign). RPBE met it. Trends between faces are barely tested. No measured case had a halogen, a precursor or a large ligand, or was on Mo or a silicide.", "Against 9 binding energies of H, O and small molecules on Ru, Rh and Ir, derived from measurements, the mean absolute error was 0.33 eV (29% of the mean size) in rev-vdW-DF2, 0.49 (43%) in r²SCAN+rVV10, 0.33 (29%) in optB88-vdW and 0.29 (25%) in RPBE. In rev-vdW-DF2, all of them were too strong. RPBE's error is mostly that of NH₃ and two alkanes, which it binds too weakly or not at all. So rev-vdW-DF2 missed our pass mark (0.2 eV and 25%, with differences under 50% off and 85% right in sign). Trends between faces are barely tested. No measured case had a halogen, a precursor or a large ligand, or was on Mo or a compound."], "this_network": {"fragments": 95, "steps": {"with a saddle": 136, "with no saddle on their lowest proposed path": 1, "with an estimated top": 3, "dropped, since a fragment of theirs falls apart by itself": 1}, "layers": 20}, "how_steps_are_given": "All are for the bare face, and count from reactants that lie apart, so crowding changes them. A rate is the constant times each reactant's coverage, and a landing's is for one site at its dose's pressure. The lists of fastest steps rank only scissions, chosen transfers and desorption, and not additions or most other reverse steps, which may be faster.", "cycle": {"simulation": "rev-vdW-DF2's at 450 °C", "outcome": "self-limited growth, with solid C favoured", "its last cycle's balance for each Cu atom, to two figures, without traces but with side reactions, which an endless supply of gas can make huge": "Cu(hfac)(vtms)(g) + 8.5 NH3(g) → Cu(s) + vtms(g) + 1.4 C2H2(g) + 3.1 NHNH(g) + 0.14 HCN(g) + 1.9 CO(g) + 5.7 H2(g) + 1.1 N2(g) + 5.9 HF(g)", "route": "One closed route along that cycle's net flows, for one unit of Cu. Others run beside it, so its net reaction needn't be the balance.", "net": {"reaction": "Cu(hfac)(vtms)(g) + 4 NH3(g) → Cu(s) + vtms(g) + 3/2 C2H2(g) + 2 NHNH(g) + 2 CO(g) + 6 HF(g)", "electronic energy, and free energy at 200, 300 and 400 °C with each gas at 1 bar, in eV": {"rev-vdW-DF2": [8.97, 2.62, 1.44, 0.26], "r²SCAN+rVV10": [10.11, 3.75, 2.57, 1.39], "optB88-vdW": [8.79, 2.43, 1.25, 0.07], "RPBE": [7.3, 0.95, -0.23, -1.41]}, "by_other_methods": {"about": "Enthalpy at 298 K, partly from measurement. The gases and the solid's free atoms are in each method, in Gaussians, with rev-vdW-DF2's vibrations. It has no spin–orbit coupling, whose lowering of a heavy atom would put deposition further downhill. No rate or simulation uses it. Against the tabulated enthalpies of 12 reductions of gaseous halides and oxides by H₂, the mean absolute error was 0.46 eV (20% of the mean size) in ωB97M-V, 0.55 (23%) in ωB97M(2) and 0.35 (15%) in CCSD(T). So ωB97M-V missed our pass mark (0.5 eV and 15%). On the 26 reactions by which the slabs' methods were checked, the mean absolute error was 0.72 eV (21% of the mean size) in ωB97M-V, 0.85 (25%) in ωB97M(2) and 0.32 (9.4%) in CCSD(T). On the 3 that burn ligands, the mean absolute error was 1.68 eV (2.7% of the mean size) in ωB97M-V, 1.68 (2.7%) in ωB97M(2) and 0.32 (2.1%) in CCSD(T) (on the 1 that gave a value). No scored case had Rh or Ir.", "enthalpy_at_25_°C_eV": {"CCSD(T)": 7.2, "ωB97M-V": 7.61, "ωB97M(2)": 7.69}}}, "doses": [{"dose": "Cu(hfac)(vtms)", "sum": "Cu(hfac)(vtms)(g) → Cu(s) + 6/7 CF3C(O)CC(CF3)O* + vtms(g) + 1/14 C2H2(g) + 2/7 CCO* + 6/7 HF(g)", "steps": [{"step": "Cu(hfac)(vtms)(g) → Cu(hfac)(vtms)*", "rev-vdW-DF2": [-1.21, 0.0, 3.6, 3.6, 3.5], "r²SCAN+rVV10": [-1.69, 0.0, 3.6, 3.6, 3.5], "optB88-vdW": [-1.57, 0.0, 3.6, 3.6, 3.5], "RPBE": [0.81, 0.81, -10.1, -8.4, -7.2]}, {"step": "Cu(hfac)(vtms)* → Cu(vtms)* + hfac*", "rev-vdW-DF2": [0.3, 0.3, 10.7, 11.3, 11.7], "r²SCAN+rVV10": [0.18, 0.18, 11.9, 12.1, 12.2], "optB88-vdW": [0.41, 0.41, 9.4, 10.3, 10.9], "RPBE": [0.07, 0.07, 12.7, 12.7, 12.8], "bonds_at_the_saddle": "Cu–O 2.42 Å", "log10_prefactor": 13.9}, {"step": "hfac* → CF2C(O)CHC(CF3)O* + F*", "times": "1/7", "rev-vdW-DF2": [0.14, 0.92, 3.3, 4.9, 6.0], "r²SCAN+rVV10": [-0.16, 0.85, 4.0, 5.5, 6.5], "optB88-vdW": [0.12, 0.87, 3.8, 5.3, 6.4], "RPBE": [0.69, 1.33, -1.2, 1.2, 2.9], "bonds_at_the_saddle": "C–F 1.93 Å", "log10_prefactor": 13.0}, {"step": "hfac* → CF3C(O)CC(CF3)O* + H*", "times": "6/7", "rev-vdW-DF2": [0.37, 1.15, 1.7, 3.6, 4.9], "r²SCAN+rVV10": [0.22, 1.15, 1.8, 3.6, 4.9], "optB88-vdW": [0.46, 1.26, 0.6, 2.6, 4.1], "RPBE": [0.62, 1.3, 0.2, 2.3, 3.8], "bonds_at_the_saddle": "C–H 1.70 Å", "log10_prefactor": 13.7}, {"step": "CF2C(O)CHC(CF3)O* → CF2C(O)CHC(CF2)O* + F*", "times": "1/7", "rev-vdW-DF2": [0.28, 0.85, 4.4, 5.9, 7.0], "r²SCAN+rVV10": [-0.02, 0.84, 4.4, 5.9, 7.0], "optB88-vdW": [0.25, 0.81, 4.8, 6.2, 7.3], "RPBE": [0.7, 1.07, 2.0, 3.9, 5.3], "bonds_at_the_saddle": "C–F 1.96 Å", "log10_prefactor": 13.3}, {"step": "CF2C(O)CHC(CF2)O* → CF2C(O)CHC(CF)O* + F*", "times": "1/7", "rev-vdW-DF2": [0.34, 0.98, 3.4, 5.2, 6.4], "r²SCAN+rVV10": [0.24, 0.93, 4.0, 5.7, 6.8], "optB88-vdW": [0.33, 0.94, 3.9, 5.6, 6.8], "RPBE": [0.31, 1.06, 2.6, 4.5, 5.9], "bonds_at_the_saddle": "C–F 2.38 Å", "log10_prefactor": 13.8}, {"step": "CF2C(O)CHC(CF)O* → CC(O)CHC(CF2)O* + F*", "times": "1/7", "rev-vdW-DF2": [-0.28, 0.65, 7.1, 8.3, 9.1], "r²SCAN+rVV10": [-0.49, 0.6, 7.6, 8.7, 9.4], "optB88-vdW": [-0.3, 0.61, 7.5, 8.6, 9.4], "RPBE": [-0.17, 0.65, 7.1, 8.2, 9.1], "bonds_at_the_saddle": "C–F 2.14 Å", "log10_prefactor": 14.0}, {"step": "Cu(vtms)* → Cu* + vtms*", "note": "Its top is the highest of several saddles.", "rev-vdW-DF2": [0.73, 0.81, 4.4, 5.9, 7.0], "r²SCAN+rVV10": [0.72, 0.84, 4.2, 5.7, 6.8], "optB88-vdW": [0.73, 0.79, 4.7, 6.2, 7.2], "RPBE": [1.13, 1.13, 0.9, 3.1, 4.6], "bonds_at_the_saddle": "Cu–C 3.09 Å", "log10_prefactor": 13.1}, {"step": "CC(O)CHC(CF2)O* → CHC(CF2)O* + CCO*", "times": "1/7", "rev-vdW-DF2": [-0.22, 0.79, 5.4, 6.8, 7.9], "r²SCAN+rVV10": [-0.25, 0.73, 6.1, 7.4, 8.3], "optB88-vdW": [-0.23, 0.81, 5.2, 6.7, 7.7], "RPBE": [-0.57, 0.84, 4.9, 6.4, 7.5], "bonds_at_the_saddle": "C–C 2.06 Å", "log10_prefactor": 13.8}, {"step": "vtms* → vtms(g)", "rev-vdW-DF2": [0.59, 0.59, 11.5, 12.5, 13.1], "r²SCAN+rVV10": [0.9, 0.9, 8.2, 9.7, 10.8], "optB88-vdW": [0.66, 0.66, 10.7, 11.8, 12.6], "RPBE": [-0.61, 0.0, 13.0, 13.1, 13.1], "log10_prefactor": 17.7}, {"step": "CHC(CF2)O* → CHC(CF)O* + F*", "times": "1/7", "rev-vdW-DF2": [-0.01, 0.57, 7.7, 8.6, 9.3], "r²SCAN+rVV10": [-0.27, 0.47, 8.7, 9.5, 10.1], "optB88-vdW": [-0.01, 0.54, 8.0, 8.9, 9.5], "RPBE": [0.15, 0.67, 6.6, 7.8, 8.6], "bonds_at_the_saddle": "C–F 2.17 Å", "log10_prefactor": 13.7}, {"step": "CHC(CF)O* → CHC(C)O* + F*", "times": "1/7", "rev-vdW-DF2": [0.05, 0.92, 3.9, 5.6, 6.8], "r²SCAN+rVV10": [-0.2, 0.9, 4.1, 5.8, 6.9], "optB88-vdW": [0.03, 0.89, 4.3, 5.9, 7.0], "RPBE": [0.19, 1.0, 3.1, 4.9, 6.2], "bonds_at_the_saddle": "C–F 2.03 Å", "log10_prefactor": 13.7}, {"step": "CHC(C)O* → CCO* + CH*", "times": "1/7", "rev-vdW-DF2": [-0.78, 0.61, 7.2, 8.3, 9.1], "r²SCAN+rVV10": [-0.88, 0.66, 6.7, 7.9, 8.8], "optB88-vdW": [-0.84, 0.59, 7.4, 8.5, 9.3], "RPBE": [-0.88, 0.56, 7.8, 8.8, 9.5], "bonds_at_the_saddle": "C–C 1.91 Å", "log10_prefactor": 13.7}, {"step": "2 CH* → C2H2*", "times": "1/14", "rev-vdW-DF2": [-1.83, 0.25, 10.1, 10.6, 11.0], "r²SCAN+rVV10": [-1.86, 0.28, 9.8, 10.4, 10.7], "optB88-vdW": [-1.81, 0.26, 10.0, 10.5, 10.9], "RPBE": [-1.82, 0.3, 9.6, 10.2, 10.6], "bonds_at_the_saddle": "C–C 2.45 Å", "log10_prefactor": 12.9}, {"step": "C2H2* → C2H2(g)", "times": "1/14", "rev-vdW-DF2": [1.47, 1.47, 1.5, 4.2, 6.0], "r²SCAN+rVV10": [1.9, 1.9, -3.1, 0.4, 2.8], "optB88-vdW": [1.34, 1.34, 2.9, 5.3, 7.0], "RPBE": [0.75, 0.75, 9.2, 10.5, 11.4], "log10_prefactor": 17.1}, {"step": "F* + H* → HF*", "times": "6/7", "rev-vdW-DF2": [0.23, 1.08, 2.9, 4.8, 6.2], "r²SCAN+rVV10": [0.61, 1.38, -0.3, 2.2, 4.0], "optB88-vdW": [0.25, 1.1, 2.7, 4.7, 6.1], "RPBE": [-0.12, 0.96, 4.2, 5.9, 7.2], "bonds_at_the_saddle": "F–H 1.49 Å", "log10_prefactor": 14.4}, {"step": "HF* → HF(g)", "times": "6/7", "rev-vdW-DF2": [0.15, 0.15, 11.9, 12.1, 12.2], "r²SCAN+rVV10": [0.2, 0.2, 11.4, 11.6, 11.8], "optB88-vdW": [0.17, 0.17, 11.7, 11.9, 12.0], "RPBE": [0.02, 0.02, 13.0, 13.1, 13.1], "log10_prefactor": 13.4}, {"step": "Cu* → Cu(s)", "reaction_energy_eV": {"rev-vdW-DF2": -0.81, "r²SCAN+rVV10": -0.97, "optB88-vdW": -0.76, "RPBE": -0.7}}]}, {"dose": "NH3", "sum": "6/7 CF3C(O)CC(CF3)O* + 2/7 CCO* + 4 NH3(g) → 10/7 C2H2(g) + 2 NHNH(g) + 2 CO(g) + 36/7 HF(g)", "steps": [{"step": "CF3C(O)CC(CF3)O* → CF2C(O)CC(CF3)O* + F*", "times": "6/7", "rev-vdW-DF2": [0.59, 0.94, 3.6, 5.3, 6.5], "r²SCAN+rVV10": [0.36, 0.93, 3.6, 5.3, 6.5], "optB88-vdW": [0.58, 0.91, 3.9, 5.5, 6.7], "RPBE": [0.94, 1.16, 1.2, 3.3, 4.8], "bonds_at_the_saddle": "C–F 1.98 Å", "log10_prefactor": 13.5}, {"step": "CF2C(O)CC(CF3)O* → CF3C(O)CC(CF)O* + F*", "times": "6/7", "rev-vdW-DF2": [0.03, 0.8, 5.1, 6.5, 7.5], "r²SCAN+rVV10": [-0.21, 0.7, 6.1, 7.3, 8.2], "optB88-vdW": [0.0, 0.75, 5.6, 7.0, 7.9], "RPBE": [0.19, 0.92, 3.8, 5.4, 6.6], "bonds_at_the_saddle": "C–F 2.04 Å", "log10_prefactor": 13.5}, {"step": "CF3C(O)CC(CF)O* → CF2C(O)CC(CF)O* + F*", "times": "6/7", "rev-vdW-DF2": [0.55, 0.79, 4.9, 6.4, 7.4], "r²SCAN+rVV10": [0.44, 0.79, 5.0, 6.4, 7.4], "optB88-vdW": [0.51, 0.75, 5.4, 6.7, 7.7], "RPBE": [0.67, 0.93, 3.4, 5.1, 6.3], "bonds_at_the_saddle": "C–F 2.06 Å", "log10_prefactor": 13.3}, {"step": "CF2C(O)CC(CF)O* → CF2C(O)CCO* + CF*", "times": "6/7", "rev-vdW-DF2": [0.09, 0.93, 3.5, 5.2, 6.3], "r²SCAN+rVV10": [0.1, 0.83, 4.5, 6.0, 7.0], "optB88-vdW": [0.05, 0.95, 3.2, 4.9, 6.1], "RPBE": [-0.14, 1.17, 0.9, 3.0, 4.4], "bonds_at_the_saddle": "C–C 2.13 Å", "log10_prefactor": 13.3}, {"step": "CF2C(O)CCO* → CFC(O)CCO* + F*", "times": "6/7", "rev-vdW-DF2": [-0.16, 0.58, 7.0, 8.1, 8.8], "r²SCAN+rVV10": [-0.4, 0.51, 7.8, 8.8, 9.4], "optB88-vdW": [-0.17, 0.56, 7.3, 8.3, 9.0], "RPBE": [-0.02, 0.69, 5.9, 7.2, 8.1], "bonds_at_the_saddle": "C–F 2.15 Å", "log10_prefactor": 13.2}, {"step": "CFC(O)CCO* → CFCO* + CCO*", "times": "6/7", "rev-vdW-DF2": [0.15, 0.59, 7.2, 8.3, 9.0], "r²SCAN+rVV10": [-0.03, 0.57, 7.4, 8.4, 9.2], "optB88-vdW": [0.21, 0.58, 7.3, 8.3, 9.1], "RPBE": [0.16, 0.61, 7.0, 8.1, 8.9], "bonds_at_the_saddle": "C–C 2.25 Å", "log10_prefactor": 13.5}, {"step": "CFCO* → CCO* + F*", "times": "6/7", "rev-vdW-DF2": [-1.49, 0.33, 9.9, 10.5, 11.0], "r²SCAN+rVV10": [-1.73, 0.44, 8.7, 9.6, 10.2], "optB88-vdW": [-1.6, 0.22, 11.0, 11.5, 11.8], "RPBE": [-1.52, 0.25, 10.7, 11.2, 11.6], "bonds_at_the_saddle": "C–F 1.78 Å", "log10_prefactor": 13.4}, {"step": "NH3(g) → NH3*", "times": "4", "rev-vdW-DF2": [-0.68, 0.0, 5.3, 5.2, 5.2], "r²SCAN+rVV10": [-0.82, 0.0, 5.3, 5.2, 5.2], "optB88-vdW": [-0.68, 0.0, 5.3, 5.2, 5.2], "RPBE": [-0.22, 0.0, 4.7, 4.6, 4.5]}, {"step": "CF* → C* + F*", "times": "6/7", "rev-vdW-DF2": [0.65, 1.73, -4.8, -1.6, 0.6], "r²SCAN+rVV10": [0.35, 1.66, -4.1, -1.0, 1.1], "optB88-vdW": [0.61, 1.7, -4.4, -1.3, 0.9], "RPBE": [0.87, 1.86, -6.2, -2.8, -0.4], "bonds_at_the_saddle": "C–F 2.08 Å", "log10_prefactor": 13.6}, {"step": "NH3* + F* → NH2* + HF*", "times": "4", "rev-vdW-DF2": [0.78, 0.78, 5.5, 6.7, 7.5], "r²SCAN+rVV10": [0.98, 0.98, 3.8, 5.2, 6.2], "optB88-vdW": [0.82, 0.82, 5.2, 6.4, 7.3], "RPBE": [0.6, 0.65, 6.2, 7.2, 8.0], "bonds_at_the_saddle": "N–H 1.54 Å, H–F 1.04 Å", "log10_prefactor": 13.5}, {"step": "NH2* → NH* + H*", "times": "4", "rev-vdW-DF2": [0.41, 1.43, -0.4, 2.0, 3.6], "r²SCAN+rVV10": [0.29, 1.42, -0.2, 2.1, 3.7], "optB88-vdW": [0.45, 1.49, -1.1, 1.4, 3.1], "RPBE": [0.52, 1.57, -1.9, 0.7, 2.6], "bonds_at_the_saddle": "N–H 1.62 Å", "log10_prefactor": 14.5}, {"step": "CCO* + H* → CHCO*", "times": "2", "rev-vdW-DF2": [0.02, 0.92, 4.1, 5.8, 6.9], "r²SCAN+rVV10": [0.14, 1.01, 3.1, 5.0, 6.2], "optB88-vdW": [-0.03, 0.96, 3.7, 5.4, 6.7], "RPBE": [-0.02, 0.93, 4.0, 5.7, 6.9], "bonds_at_the_saddle": "C–H 1.68 Å", "log10_prefactor": 13.9}, {"step": "CHCO* → CO* + CH*", "times": "2", "rev-vdW-DF2": [0.67, 1.33, -1.3, 1.0, 2.7], "r²SCAN+rVV10": [0.59, 1.29, -1.0, 1.3, 3.0], "optB88-vdW": [0.73, 1.4, -2.1, 0.4, 2.2], "RPBE": [0.79, 1.49, -3.0, -0.4, 1.5], "bonds_at_the_saddle": "C–C 1.99 Å", "log10_prefactor": 12.7}, {"step": "CO* → CO(g)", "times": "2", "rev-vdW-DF2": [0.93, 0.93, 6.4, 7.9, 9.0], "r²SCAN+rVV10": [1.14, 1.14, 4.1, 6.1, 7.4], "optB88-vdW": [0.86, 0.86, 7.1, 8.5, 9.5], "RPBE": [0.47, 0.47, 11.2, 11.9, 12.4], "log10_prefactor": 16.1}, {"step": "2 CH* → C2H2*", "values": "as above"}, {"step": "2 NH* → NHNH*", "times": "2", "rev-vdW-DF2": [0.92, 1.63, -4.0, -1.0, 1.2], "r²SCAN+rVV10": [1.15, 1.78, -5.6, -2.3, 0.1], "optB88-vdW": [0.95, 1.64, -4.1, -1.0, 1.1], "RPBE": [0.79, 1.65, -4.2, -1.2, 1.0], "bonds_at_the_saddle": "N–N 1.88 Å", "log10_prefactor": 13.4}, {"step": "NHNH* → NHNH(g)", "times": "2", "rev-vdW-DF2": [0.96, 0.96, 7.1, 8.8, 9.9], "r²SCAN+rVV10": [1.34, 1.34, 3.1, 5.4, 7.0], "optB88-vdW": [0.91, 0.91, 7.7, 9.2, 10.2], "RPBE": [0.1, 0.1, 13.0, 13.1, 13.1], "log10_prefactor": 17.2}, {"step": "2 C* → C2*", "times": "3/7", "note": "Its top isn't a converged saddle, but is held where a learned potential's was.", "rev-vdW-DF2": [-3.13, 0.0, 13.0, 13.1, 13.1], "r²SCAN+rVV10": [-3.19, 0.0, 13.0, 13.1, 13.1], "optB88-vdW": [-3.19, 0.0, 13.0, 13.1, 13.1], "RPBE": [-3.19, 0.0, 13.0, 13.1, 13.1], "log10_prefactor": 13.1}, {"step": "C2* + H* → CHC*", "times": "3/7", "rev-vdW-DF2": [-0.56, 0.89, 4.3, 5.9, 7.0], "r²SCAN+rVV10": [-0.42, 0.98, 3.3, 5.0, 6.3], "optB88-vdW": [-0.57, 0.93, 3.8, 5.5, 6.7], "RPBE": [-0.62, 0.89, 4.2, 5.8, 7.0], "bonds_at_the_saddle": "C–H 1.54 Å", "log10_prefactor": 13.7}, {"step": "CHC* + H* → C2H2*", "times": "3/7", "rev-vdW-DF2": [-0.64, 1.05, 2.6, 4.5, 5.8], "r²SCAN+rVV10": [-0.53, 1.17, 1.2, 3.4, 4.9], "optB88-vdW": [-0.65, 1.08, 2.2, 4.1, 5.5], "RPBE": [-0.69, 1.06, 2.5, 4.4, 5.7], "bonds_at_the_saddle": "C–H 1.59 Å", "log10_prefactor": 13.7}, {"step": "C2H2* → C2H2(g)", "times": "10/7", "values": "as above"}, {"step": "F* + H* → HF*", "times": "8/7", "values": "as above"}, {"step": "HF* → HF(g)", "times": "36/7", "values": "as above"}]}]}, "competing_reactions": {"fastest_steps_of_each_reactant_and_ligand": {"Cu(hfac)(vtms)*": [{"step": "Cu(hfac)(vtms)* → Cu(vtms)* + hfac*", "values": "as above"}, {"step": "Cu(hfac)(vtms)* → Cu(hfac)(vtms)(g)", "rev-vdW-DF2": [1.21, 1.21, 5.1, 7.3, 8.7], "r²SCAN+rVV10": [1.69, 1.69, 0.1, 3.1, 5.2], "optB88-vdW": [1.57, 1.57, 1.3, 4.1, 6.0], "RPBE": [-0.81, 0.0, 13.0, 13.1, 13.1], "log10_prefactor": 17.9}, {"step": "Cu(hfac)(vtms)* + H* → Cu(vtms)* + Hhfac*", "note": "Its top is the highest of several saddles.", "rev-vdW-DF2": [0.4, 0.88, 4.7, 6.2, 7.3], "r²SCAN+rVV10": [0.72, 1.07, 2.7, 4.6, 5.9], "optB88-vdW": [0.51, 0.93, 4.1, 5.7, 6.9], "RPBE": [-0.31, 0.8, 5.5, 6.9, 7.9], "bonds_at_the_saddle": "Cu–O 2.01 Å, O–H 1.31 Å", "log10_prefactor": 14.0}], "NH3*": [{"step": "NH3* → NH3(g)", "rev-vdW-DF2": [0.68, 0.68, 8.7, 9.7, 10.4], "r²SCAN+rVV10": [0.82, 0.82, 7.1, 8.4, 9.3], "optB88-vdW": [0.68, 0.68, 8.6, 9.6, 10.3], "RPBE": [0.22, 0.22, 13.0, 13.1, 13.1], "log10_prefactor": 15.6}, {"step": "NH3* + N* → NH2* + NH*", "rev-vdW-DF2": [-0.7, 0.43, 8.9, 9.4, 9.7], "r²SCAN+rVV10": [-0.82, 0.46, 8.5, 9.1, 9.5], "optB88-vdW": [-0.7, 0.44, 8.8, 9.3, 9.7], "RPBE": [-0.56, 0.49, 8.2, 8.8, 9.3], "bonds_at_the_saddle": "N–H 1.20 Å, N–H 1.45 Å", "log10_prefactor": 13.2}, {"step": "NH3* + O* → NH2* + OH*", "rev-vdW-DF2": [-0.02, 0.52, 8.2, 9.1, 9.7], "r²SCAN+rVV10": [-0.14, 0.48, 8.6, 9.3, 9.9], "optB88-vdW": [-0.01, 0.5, 8.4, 9.2, 9.8], "RPBE": [0.13, 0.55, 7.8, 8.7, 9.4], "bonds_at_the_saddle": "N–H 2.49 Å, H–O 0.98 Å", "log10_prefactor": 13.6}, {"step": "NH3* → NH2* + H*", "rev-vdW-DF2": [0.54, 1.65, -2.7, -0.1, 1.8], "r²SCAN+rVV10": [0.36, 1.64, -2.7, 0.0, 1.9], "optB88-vdW": [0.57, 1.69, -3.2, -0.4, 1.5], "RPBE": [0.71, 1.77, -4.1, -1.2, 0.9], "bonds_at_the_saddle": "N–H 1.67 Å", "log10_prefactor": 14.4}], "vtms*": [{"step": "vtms* → vtms(g)", "values": "as above"}, {"step": "vtms* → Si(CH3)3* + CH2CH*", "rev-vdW-DF2": [0.44, 0.88, 2.6, 4.2, 5.4], "r²SCAN+rVV10": [0.26, 0.8, 3.5, 5.0, 6.0], "optB88-vdW": [0.54, 0.97, 1.7, 3.5, 4.7], "RPBE": [0.67, 1.17, -0.5, 1.6, 3.2], "bonds_at_the_saddle": "C–Si 2.49 Å", "log10_prefactor": 12.0}, {"step": "vtms* → Si(CH3)2(CHCH2)* + CH3*", "rev-vdW-DF2": [0.35, 1.42, -2.9, -0.3, 1.5], "r²SCAN+rVV10": [0.13, 1.32, -1.9, 0.6, 2.3], "optB88-vdW": [0.47, 1.54, -4.2, -1.4, 0.6], "RPBE": [0.72, 1.84, -7.4, -4.0, -1.7], "bonds_at_the_saddle": "Si–C 2.25 Å", "log10_prefactor": 12.2}], "hfac*": [{"step": "hfac* + NH3* → Hhfac* + NH2*", "rev-vdW-DF2": [0.65, 0.82, 3.8, 5.2, 6.1], "r²SCAN+rVV10": [0.9, 1.0, 1.9, 3.6, 4.7], "optB88-vdW": [0.67, 0.83, 3.7, 5.1, 6.0], "RPBE": [0.33, 0.69, 5.1, 6.3, 7.0], "bonds_at_the_saddle": "N–H 1.60 Å, O–H 1.07 Å", "log10_prefactor": 12.3}, {"step": "hfac* → CF2C(O)CHC(CF3)O* + F*", "values": "as above"}, {"step": "hfac* → CF3C(O)CC(CF3)O* + H*", "values": "as above"}]}, "the_precursor_alone": {"gases_given_off_less_taken_up_per_nm2": {"Cu(hfac)(vtms)(g)": -3.3, "vtms(g)": 3.3, "HF(g)": 2.0, "Cu(hfac)2(g)": 0.3, "C2H2(g)": 0.24, "Hhfac(g)": 0.067, "H2(g)": 0.0099}, "left_on_each_nm2": {"CF3C(O)CC(CF3)O*": 2.1, "F*": 1.2, "CCO*": 1.1}, "one_of_its_routes": "Cu(hfac)(vtms)(g) → 1/2 Cu(s) + 1/2 Cu(hfac)2(g) + vtms(g)", "steps": [{"step": "Cu(hfac)(vtms)(g) → Cu(hfac)(vtms)*", "values": "as above"}, {"step": "Cu(hfac)(vtms)* → Cu(vtms)* + hfac*", "values": "as above"}, {"step": "Cu(vtms)* → Cu* + vtms*", "values": "as above"}, {"step": "Cu* + hfac* → Cu(hfac)*", "times": "1/2", "rev-vdW-DF2": [-0.62, 0.06, 11.7, 11.8, 11.9], "r²SCAN+rVV10": [-0.56, 0.12, 11.2, 11.4, 11.5], "optB88-vdW": [-0.59, 0.04, 12.0, 12.1, 12.1], "RPBE": [-1.07, 0.0, 12.4, 12.4, 12.4], "bonds_at_the_saddle": "Cu–O 3.89 Å", "log10_prefactor": 12.4}, {"step": "Cu(hfac)* + hfac* → Cu(hfac)2*", "times": "1/2", "rev-vdW-DF2": [-0.04, 0.06, 11.8, 11.9, 12.0], "r²SCAN+rVV10": [0.01, 0.12, 11.1, 11.3, 11.5], "optB88-vdW": [-0.16, 0.0, 13.0, 12.9, 12.8], "RPBE": [0.17, 0.21, 10.1, 10.5, 10.8], "bonds_at_the_saddle": "Cu–O 2.46 Å", "log10_prefactor": 12.4}, {"step": "Cu(hfac)2* → Cu(hfac)2(g)", "times": "1/2", "rev-vdW-DF2": [1.65, 1.65, 0.3, 3.3, 5.3], "r²SCAN+rVV10": [2.08, 2.08, -4.2, -0.5, 2.1], "optB88-vdW": [2.04, 2.04, -3.8, -0.1, 2.4], "RPBE": [-0.42, 0.0, 13.0, 13.1, 13.1], "log10_prefactor": 17.8}, {"step": "vtms* → vtms(g)", "values": "as above"}, {"step": "Cu* → Cu(s)", "times": "1/2", "values": "as above"}]}, "by_thermodynamics": {"Cu(hfac)(vtms)": {"reaction": "Cu(hfac)(vtms)(g) → SiO2(s) + Cu(s) + 33/4 C(s) + 7/4 CH4(g) + 6 HF(g)", "electronic energy, and free energy at 200, 300 and 400 °C with each gas at 1 bar, in eV": {"rev-vdW-DF2": [-8.85, -13.02, -13.82, -14.61], "r²SCAN+rVV10": [-8.83, -13.0, -13.8, -14.59], "optB88-vdW": [-8.92, -13.08, -13.89, -14.68], "RPBE": [-7.66, -11.83, -12.64, -13.43]}}, "NH3": {"reaction": "NH3(g) → 3/2 H2(g) + 1/2 N2(g)", "electronic energy, and free energy at 200, 300 and 400 °C with each gas at 1 bar, in eV": {"rev-vdW-DF2": [0.84, -0.01, -0.12, -0.24], "r²SCAN+rVV10": [0.99, 0.14, 0.03, -0.09], "optB88-vdW": [0.77, -0.08, -0.19, -0.31], "RPBE": [0.8, -0.05, -0.16, -0.28]}}}, "decomposition_in_the_gas": {"method": "Single points in Gaussian bases in our DFT code, on PBE0-D3(BJ) structures, for the single steps that a search with the learned potential OrbMol-v2 found likeliest. Saddles have transition-state theory's rates, and bonds that break without one a ceiling, from rejoining at every collision. Surfaces, chains and routes of several steps aren't counted, and can be far faster. Against 5 measured rates of silanes' and aluminium alkyls' eliminations at high pressure, the rates were off by a mean factor of 18.1 in ωB97M-V, 19.8 in PBE0-D3(BJ) and 86.0 in r²SCAN-D4. So ωB97M-V missed our pass mark (tenfold, with differences under 50% off and 85% right in sign). No transition metal's rate was checked, nor the slowing at low pressure. These rates aren't in the simulation.", "Cu(hfac)(vtms)": {"fastest_at_400_°C": "Cu(hfac)(vtms) → Cu(hfac) + vtms", "log10 of a ceiling on the calculated channels' forward rate per second at 200, 300 and 400 °C": {"ωB97M-V": [1.1, 4.4, 6.4], "PBE0-D3(BJ)": [-0.4, 3.1, 5.6], "r²SCAN-D4": [-4.1, 0.1, 3.0], "ωB97M(2)": [-2.0, 1.8, 4.5], "CCSD(T)": [-1.2, 2.4, 5.0]}}, "NH3": {"fastest_at_400_°C": "NH3 → NH2 + H", "log10 of a ceiling on the calculated channels' forward rate per second at 200, 300 and 400 °C": {"ωB97M-V": [-38.2, -29.6, -23.6], "PBE0-D3(BJ)": [-36.8, -28.6, -22.7], "r²SCAN-D4": [-36.3, -28.1, -22.3], "ωB97M(2)": [-38.4, -29.8, -23.8], "CCSD(T)": [-37.9, -29.4, -23.5]}}}}, "simulated_growth": {"RPBE": {"at_400_°C_where_the_cycles_give_no_growth": {"left_on_each_nm2": {}}}}, "one_simulated_cycle": {"about": "Cycle 29 of rev-vdW-DF2's simulation at 450 °C, on each nm². Only the largest amounts are given.", "doses": [{"dose": "Cu(hfac)(vtms)", "gases_given_off_less_taken_up": {"Cu(hfac)(vtms)(g)": -0.25, "vtms(g)": 0.25, "HF(g)": 0.2, "C2H2(g)": 0.02}, "left_after_its_purge": {"CCO*": 9.1, "F*": 0.47, "CF3C(O)CC(CF3)O*": 0.13}}, {"dose": "NH3", "gases_given_off_less_taken_up": {"NH3(g)": -2.1, "H2(g)": 1.4, "HF(g)": 1.2, "NHNH(g)": 0.76, "CO(g)": 0.47, "C2H2(g)": 0.32, "N2(g)": 0.27}, "left_after_its_purge": {"CCO*": 8.9}}]}}